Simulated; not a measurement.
{"formula": "Fe2CuGa", "space_group": "I4/mmm", "property": "relaxed structure and formation energy", "method": {"name": "r²SCAN", "program": "dft", "known_error": "On magnetic metals in our tests, it missed measured formation enthalpies by 0.08 eV per atom and volumes by 2% on average. Its competing phases and elements may have used any of our builds. Put on one zero, their energies agreed within 0.13 meV per atom in nine of ten, but about one magnetic run in fifty ended in another state."}, "notes": ["A learned potential took the relaxation's first steps, and DFT finished it. No distortion of lower symmetry was looked for, except any that an order of spins or orbitals brings, so the crystal may be unstable against one.", "The hull is built from a list of measured and predicted phases of these elements, in the same method. Most of those were relaxed by a learned potential and then loosely by DFT, which in a few left the potential's cell as it was.", "In our tests the cohesive energies of 22 transition metals missed by 0.4 eV per atom on average, and a compound carries its elements' errors in proportion.", "The states at the Fermi level are averaged over about 0.1 eV.", "The formation energy is relative to ferromagnetic bcc Fe, fcc Cu and α-Ga.", "Our list of phases has no other structure of this formula, so none was compared.", "r²SCAN puts the magnetic metals Cr, Fe and Co too low in energy beside many of their compounds, so one that has been made can seem unstable, most of all where that element is among its competing phases. In our tests, the formation energies of CoSb, Co₂P, Zr₂Co, HfCo₂, FeGe, FeSi and Cr₃Si lay about 0.1 to 0.2 eV per atom above measured ones, but those of Pt's alloys with Cr or Fe (CrPt₃, FePt, FePt₃ and Fe₃Pt) lay about as far below.", "r²SCAN can give a metal moments that are too large, or that the real one lacks, and can choose the wrong order."], "structure": {"cell": {"a": 3.551, "c": 7.732}, "sites": [["Fe", "4d", 0, 0.5, 0.25], ["Cu", "2a", 0, 0, 0], ["Ga", "2b", 0, 0, 0.5]], "relaxed_in": "r²SCAN", "before_relaxation": {"source": "a calculated one from the Alexandria database", "space_group": "I4/mmm", "cell": {"a": 3.603, "c": 7.589}, "sites": [["Fe", "4d", 0, 0.5, 0.25], ["Cu", "2a", 0, 0, 0], ["Ga", "2b", 0, 0, 0.5]]}}, "values": {"formation_energy_eV_per_atom": -0.069, "energy_above_hull_meV_per_atom": 50, "cohesive_energy_eV_per_atom": 4.09, "band_gap_eV": 0.0, "states_at_fermi_level_per_eV_per_atom": 0.35, "unenhanced_sommerfeld_coefficient_mJ_per_K2_per_mol_of_atoms": 0.82, "density_g_per_cm3": 8.34, "volume_Å3_per_atom": 12.19, "magnetic_order": "ferromagnetic", "kind_of_order_is_decided_in_this_method": true, "net_moment_μB_per_formula_unit": 5.1, "dimensions_of_bonding": 3, "is_polar": false, "nearest_neighbours_Å": {"Cu–Ga": 2.51, "Fe–Fe": 2.51}, "neighbours": {"Fe": "4 Fe at 2.51 Å, 4 Cu at 2.62 Å and 4 Ga at 2.62 Å [cuboctahedron]", "Cu": "4 Ga at 2.51 Å and 8 Fe at 2.62 Å [cuboctahedron]", "Ga": "4 Cu at 2.51 Å and 8 Fe at 2.62 Å [cuboctahedron]"}, "shortest_distances_of_other_pairs_Å": {"Cu–Cu": 3.55, "Ga–Ga": 3.55}, "lowest_mixture_of_other_formulas": [{"formula": "Fe3Ga", "space_group": "Pm-3m", "share_of_atoms": 0.667, "formation_energy_eV_per_atom": -0.126, "structure_is_from": "the Materials Project"}, {"formula": "Cu3Ga", "space_group": "P6_3/mmc", "share_of_atoms": 0.333, "formation_energy_eV_per_atom": -0.105, "structure_is_from": "the Materials Project"}], "energy_above_that_mixture_meV_per_atom": 50}, "measured": ["Measured on Fe2CuGa (F-43m): saturation moment per atom 0.9 μB (polycrystal, 5 K, SQUID magnetometry at 5 T)."], "run_times": {"relaxation_and_ground_state": ["The learned potential PET-OMat, first guess at the structure, which DFT may not use (4 atoms): 11 s on 4 vCPUs (AMD EPYC).", "r²SCAN single point, 11 runs: from 6 s (4 atoms, 200 k-points, spin-polarised) to 39 s (16 atoms, 256 k-points, spin-polarised, light settings) on 4 vCPUs (AMD EPYC), summing to 2.9 min.", "r²SCAN single point, 4 runs (spin-polarised, light settings): from 8 s (8 atoms, 512 k-points) to 14 s (16 atoms, 256 k-points) on 16 vCPUs (AMD EPYC), summing to 47 s.", "r²SCAN relaxation (4 atoms, 864 k-points, spin-polarised, 6 steps): 18 s on 4 vCPUs (AMD EPYC).", "r²SCAN relaxation, 6 runs (spin-polarised): from 11 s (8 atoms, 384 k-points, 6 steps) to 26 s (8 atoms, 480 k-points, 7 steps) on 16 vCPUs (AMD EPYC), summing to 1.8 min.", "r²SCAN single point with band energies (4 atoms, 4,500 k-points, bands at 391 k-points, spin-polarised): 15 s on 16 vCPUs (AMD EPYC).", "Together these used 59 vCPU-minutes."]}}